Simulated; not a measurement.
{"formula": "Sr5Si7", "space_group": "P-62m", "property": "Bader charges", "method": {"name": "r²SCAN, with Bader's analysis of the density", "program": "our DFT code", "known_error": "In our tests on over 100 crystals, our DFT code's and VASP's mean charges of an element differed by 0.01 e in the median, and by about 0.3 e at most, in perchlorates, where our DFT code's match a calculation with all the electrons."}, "notes": ["Sites are numbered by element in the order of the structure's list, and are given only where an element's atoms differ by 0.05 e or more.", "A Bader charge is not an oxidation state: in a salt it's usually smaller, and in an alloy it also counts how the atoms share the space.", "Our own script averages the atoms' charges, and gives any maximum of the density on a bond between two like atoms of a non-metal or metalloid to those atoms.", "Electrons between the atoms, as in an electride, count as an atom's unless the density has a maximum there."], "values": {"mean_charges_e": {"Sr": 1.31, "Si": -0.93}, "charges_of_unlike_sites_e": {"Sr1": 1.35, "Sr2": 1.28, "Si1": -0.7, "Si2": -0.87, "Si3": -1.07}, "mean_basin_volumes_Å3": {"Sr": 20.6, "Si": 28.9}}, "structure": {"cell": {"a": 9.282, "c": 4.097}, "sites": [["Sr", "2c", "1/3", "2/3", 0], ["Sr", "3g", 0.2598, 0, 0.5], ["Si", "1a", 0, 0, 0], ["Si", "3f", 0.7381, 0, 0], ["Si", "3g", 0.5949, 0, 0.5]], "relaxed_in": "r²SCAN", "starting_structure": "a calculated one, made by putting other elements into a structure from the Materials Project or the Crystallography Open Database and relaxing it with the learned potential PET-OMat"}, "ground_state": {"method": "r²SCAN", "program": "our DFT code", "energy_above_hull_meV_per_atom": 19, "magnetic_order": "none"}, "run_times": {"this_property": ["Our DFT code, r²SCAN single point with Bader charges (12 atoms, 324 k-points): 24 s on 4 vCPUs (AMD EPYC)."]}}